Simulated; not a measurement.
{"property": "adsorption energy", "adsorbate": "pyridine", "adsorbate_name": "pyridine", "adsorbate_formula": "C5H5N", "surface": "bare WC(0001), ending in W", "series": ["Adsorption of pyridine on the bare close-packed faces of TiN, TaN and WC, changing the compound"], "definition": "The energy of the slab with one adsorbate, less those of the relaxed clean slab and the free adsorbate, so that a negative one means binding. It has no zero-point, thermal or spin–orbit term.", "method": "Plane-wave PAW DFT, with a dipole correction and Gaussian smearing of 0.2 eV, extrapolated to none. r²SCAN+rVV10 relaxed the slabs at a cutoff of 570 eV with a shifted 2×2 mesh, and their energies are single points with a Γ-centred 3×3 mesh. rev-vdW-DF2 and vdW-DF2 each relaxed the lowest structure and its references again, with no search of its own (so a looser form may be lower in it) and with the slab scaled to its own lattice, at 510 eV (570 for vdW-DF2). The free adsorbate is in a box, at Γ with 0.01 eV of smearing, relaxed from a conformer that the learned potential OrbMol chose. The DFT code's cutoffs are the middle of a smooth edge, and its single points have its search for lower electronic states. The slab's runs have no spin.", "slab": "The slab was cut from the bulk crystal, with 7 atomic layers, and W outermost on both sides. The lowest 3 are held at the bulk's places. Its cell has 48 W and 36 C, and one adsorbate on one side, which is 1.14 per nm².", "search": "The learned potential PET-MAD with D3 and another learned potential proposed poses from 240 starts and 64 further moves. DFT took a few steps in 7 trials, and went on to relax 2. The search was for the whole molecule, and didn't look for its reactions, whose products may lie much lower. Starts were put in contact, so a barrier may lie between the gas and a structure here.", "known_errors": "Against 5 measured energies of small molecules on RuO₂, IrO₂ and TiN, r²SCAN+rVV10 failed our check. It missed them by 0.47 eV on average (41% of their mean), mostly binding too strongly. The other methods' errors in the energies were 31% in rev-vdW-DF2, 17% in vdW-DF2 and 36% in RPBE. Against the RPA on its own structures, on Cu, Ru, Mo and TiN, r²SCAN+rVV10 bound molecules more strongly by 0.42 eV on average (44%, in 38 cases), and atoms and radicals by 0.45 eV (12%, in 17). rev-vdW-DF2 did so by 21% and 13%. In 70 random cases, two searches that were at least as thorough as this one differed by over 0.05 eV in five (by up to 1.2 eV, or about 50%), and in a sixth only one of them found a minimum with the molecule whole. So a lower structure is missed in a few per cent or more. In 25 cases, 1.3 to 2 times the area moved the energy by 0.02 eV on average (1%), and 0.19 at most. On ten metallic faces two more held layers moved CO's and O's energies by 0.06 eV on average (2%), and by 0.13 at most.", "adsorption_energy_eV": {"r²SCAN+rVV10": -3.03, "rev-vdW-DF2": -2.83, "vdW-DF2": -1.1}, "agreement": "The 3 functionals agree on the sign. They span 1.93 eV, or 64% of r²SCAN+rVV10's value.", "log10_of_the_desorption_rate_per_s": {"about": "Only an estimate, which takes the binding energy for the barrier. Its prefactor of 1e16 per second is assumed, and could be off by two or three powers of ten. Each 0.1 eV of error in the energy is about another, and r²SCAN+rVV10 mostly binds too strongly, so the true rate is probably higher, and may lie outside the range. A reaction may come first.", "150 °C": {"r²SCAN+rVV10": -20, "range_over_the_functionals": [-20, 3]}, "300 °C": {"r²SCAN+rVV10": -11, "range_over_the_functionals": [-11, 6]}}, "in_r²SCAN+rVV10": {"geometry": {"about": "A bond here is a distance within 0.4 Å of the sum of two covalent radii, or 0.3 Å with H.", "binding": "Its N is bonded to 1 W of the surface; 4 of its C are each bonded to 1 W of the surface.", "bonds_to_the_surface": {"adsorbate N (which had bonds to 2 C) to surface W (which had 3 C among its neighbours)": {"ang": [2.05], "bond_index_ICOBI": [0.58]}, "adsorbate C (which had bonds to 2 C and 1 H) to surface W (which had 3 C among its neighbours)": {"ang": [2.22, 2.22], "bond_index_ICOBI": [0.42, 0.42]}, "adsorbate C (which had bonds to 1 C, 1 H and 1 N) to surface W (which had 3 C among its neighbours)": {"ang": [2.57, 2.58], "bond_index_ICOBI": [0.19, 0.18]}}, "height_of_its_lowest_C_over_the_outermost_W_ang": 2.08, "its_most_changed_bonds_free_and_adsorbed_ang": {"C–N": [[1.334, 1.393], [1.334, 1.391]], "C–C": [[1.388, 1.442], [1.388, 1.442], [1.389, 1.431], [1.389, 1.43]], "C–H": [[1.083, 1.094], [1.086, 1.096], [1.086, 1.096], [1.083, 1.081]]}, "largest_move_in_the_slab_but_for_H_ang": {"W": 0.14}, "shortest_distance_to_its_periodic_images_ang": 5.23}, "parts_of_the_energy_eV": {"straining_the_slab": 0.43, "straining_the_adsorbate": 1.19, "between_its_periodic_images_without_the_slab": -0.01, "joining_the_two_in_those_shapes": -4.64}, "rVV10's_term_within_the_whole_eV": -0.69, "bader_charges_e": {"net_on_the_adsorbate's_atoms": -1.19, "at_its_closest_bonds_before_and_after": {"adsorbate N (which had bonds to 2 C)": [-1.24, -1.22], "adsorbate C (which had bonds to 2 C and 1 H)": [-0.02, -0.22], "adsorbate C (which had bonds to 1 C, 1 H and 1 N)": [0.58, 0.21], "surface W (which had 3 C among its neighbours)": [0.72, 1.12]}}, "dipole_of_the_free_adsorbate_debye": 2.27, "work_function_clean_and_covered_eV": [5.17, 4.09], "d_band_centre_of_the_clean_site_from_the_fermi_level_eV": {"W": 0.42}, "other_relaxed_structures": [{"binding": "Its N is bonded to 1 W of the surface; 4 of its C are each bonded to 1 W of the surface; 1 of its C is bonded to 2 W of the surface.", "closest_bonds": ["adsorbate N (which had bonds to 2 C) to surface W (which had 3 C among its neighbours), 2.08 Å", "adsorbate C (which had bonds to 2 C and 1 H) to surface W (which had 3 C among its neighbours), 2.19 Å"], "energy_from_the_same_zero_eV": -2.88}], "structure": {"about": "In Å, from the slab's nearest atom, with z along the outward normal.", "cell_ang": [[10.071, 0.0, 0.0], [-5.035, 8.721, 0.0], [0.0, 0.0, 29.0]], "adsorbate": ["C 3.26 0.00 2.05", "C 2.53 1.24 2.18", "C 1.12 1.20 2.01", "N 0.41 0.00 2.01", "C 1.12 -1.20 2.00", "C 2.54 -1.24 2.18", "H 4.31 0.00 2.38", "H 3.01 2.11 2.62", "H 0.52 2.06 2.34", "H 0.52 -2.06 2.33", "H 3.01 -2.11 2.62"], "nearest_atoms_of_the_slab": ["W 0.00 0.00 0.00", "W 2.67 -1.53 -0.01", "W 2.67 1.53 -0.01", "W 0.11 -2.91 -0.08", "W 0.11 2.91 -0.08", "W 5.15 0.00 -0.08", "W 5.16 2.94 -0.11", "W 2.64 4.39 -0.11", "W 2.64 -4.38 -0.12", "W 5.16 -2.94 -0.11", "C 1.78 0.00 -1.36", "W -2.44 -1.46 -0.11", "W -2.44 1.46 -0.11"]}}, "as_the_other_functionals_relaxed_it": {"rev-vdW-DF2": {"lattice_longer_by_percent": 0.3, "binding": "Its N is bonded to 1 W of the surface; 4 of its C are each bonded to 1 W of the surface; 1 of its C is bonded to 2 W of the surface.", "bond_from_its_N_to_W_ang": 2.08}, "vdW-DF2": {"lattice_longer_by_percent": 2.4, "bond_from_its_N_to_W_ang": 2.13}}, "orbital_levels_from_the_vacuum_eV": {"about": "An empty level within 1.2 eV of the vacuum is left out.", "r²SCAN+rVV10": {"free_adsorbate": {"highest_filled": -6.22, "lowest_empty": -1.66}}}, "runs_below": "They are those on the slab with its adsorbate, and any that ran out of memory. The references' had like inputs, and are left out with their warnings. The first steps were stopped after six on purpose, which the DFT code can call a failure.", "run_times": ["relaxations with a learned potential, and not DFT (95 atoms): 32 s on one shared H100.", "search for poses with the learned potential PET-MAD-S 1.6.0 and D3 (95 atoms): 1,031 s on 16 vCPUs (AMD EPYC).", "r²SCAN+rVV10 first steps from several poses in the DFT code, 2 runs (95 atoms): 602 to 796 s each on 8 vCPUs (Intel Xeon).", "r²SCAN+rVV10 relaxation, 2 runs (95 atoms): 154 to 219 s each on 8 vCPUs (Intel Xeon).", "r²SCAN+rVV10 single point, 2 runs (95 atoms): 405 to 1,671 s each on 8 vCPUs (Intel Xeon).", "rev-vdW-DF2 relaxation (95 atoms): 122 s on 8 vCPUs (AMD EPYC).", "rev-vdW-DF2 single point (95 atoms): 73 s on 8 vCPUs (AMD EPYC).", "vdW-DF2 relaxation (95 atoms): 143 s on 8 vCPUs (AMD EPYC).", "vdW-DF2 single point (95 atoms): 150 s on 8 vCPUs (Intel Xeon)."]}